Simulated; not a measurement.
{"formula": "Ca2ZnP2", "space_group": "Cmc2_1", "property": "lattice thermal conductivity", "of": {"temperature_K": 600}, "method": {"name": "the phonons' Boltzmann equation with three-phonon, four-phonon and isotope scattering, and wave-like tunnelling between branches, on forces from r²SCAN", "program": "The DFT code, phono3py 4.13 and FourPhonon 1.3, with our own scripts for the force constants", "known_error": "In our test of r²SCAN near 300 K on 7 crystals with such strongly damped phonons, it was typically a factor of 1.4 from the measured value, and mostly too low."}, "notes": ["The crystal is taken as perfectly ordered, and any mixing of its elements on one kind of site, as in a solid solution, would usually lower the conductivity, and greatly if their masses differ widely.", "The conductivity is a mean over directions, for the perfect lattice as it is at 0 K, whether or not that survives to this temperature.", "The force constants were fitted to the forces in 142 randomly displaced supercells, with Born charges found by perturbation theory with r²SCAN.", "The strongest bonds set the cubic forces' share, which says little of a loosely held atom.", "The carriers' medians are weighted by the heat that each mode carries, and that of the free path needn't be the product of the other two. These medians follow whichever modes still carry the heat, so more scattering can raise them.", "Branches are counted from the lowest at each wavevector.", "The phonons' mesh has 810 wavevectors, and a listed mode's share of the heat is that of all its equivalent wavevectors together. The modes nearest Γ also stand for the longer waves that the mesh misses, so their shares, and those of the lowest frequencies, depend on the mesh.", "Tunnelling between branches is in the conductivity, and is left out of the shares of the heat and of the medians.", "An element's sites are numbered in the order in which the structure lists them.", "Wavevectors q are in the reciprocal axes of the conventional cell. After ≡ comes the shortest equivalent one.", "The remaining notes are on the crystal's structure and ground state.", "The gap in r²SCAN is typically 20 to 30% too narrow, by our tests."], "caution": "Some of these results are doubtful; see the notes after them.", "values": {"conductivity_W_per_m_K": 1.5, "conductivity_by_axis_W_per_m_K": {"a": 2.1, "b": 1.1, "c": 1.5}, "isotopically_pure_conductivity_W_per_m_K": 1.5, "conductivity_in_100_nm_grains_W_per_m_K": 1.3, "conductivity_by_axis_within_one_100_nm_grain_W_per_m_K": {"a": 1.8, "b": 0.9, "c": 1.2}, "frequency_below_which_heat_is_carried_in_100_nm_grains_cm-1": {"50%": 64, "90%": 197}, "percent_of_heat_by_the_lowest_three_branches_in_100_nm_grains": 70, "lattice_thermal_diffusivity_mm2_per_s": 0.83, "isochoric_heat_capacity_MJ_per_m3_K": 1.85, "heat_carriers": {"median_free_path_nm": 14, "median_speed_km_per_s": 3.0, "median_lifetime_ps": 3.6, "percent_of_heat_capacity_that_carries_half_the_heat": 0.66}, "frequency_below_which_heat_is_carried_cm-1": {"50%": 55, "90%": 184}, "percent_of_heat_by_frequency_cm-1": {"0 to 25": 9, "25 to 50": 37, "50 to 75": 19, "75 to 100": 12, "100 to 125": 5, "125 to 150": 3, "150 to 175": 4, "175 to 200": 4, "200 to 225": 2, "225 to 250": 1, "over 250": 4}, "percent_of_heat_by_branch": {"1": 22, "2": 26, "3": 27, "4": 1, "5": 2, "6": 2, "7 to 30": 20}, "modes_that_carry_the_most_heat": [{"branch": 3, "at": "q = (1/15, 0, 0)", "equivalent_wavevectors": 2, "frequency_cm-1": 36, "speed_km_per_s": 6.4, "lifetime_ps": 16, "percent_of_heat": 3.9}, {"branch": 3, "at": "q = (1/15, 0, 1/9)", "equivalent_wavevectors": 4, "frequency_cm-1": 47, "speed_km_per_s": 6.0, "lifetime_ps": 8.6, "percent_of_heat": 3.4}, {"branch": 3, "at": "q = (0, 0, 1/9)", "equivalent_wavevectors": 2, "frequency_cm-1": 27, "speed_km_per_s": 4.9, "lifetime_ps": 21, "percent_of_heat": 2.9}, {"branch": 3, "at": "q = (0, 1/3, 1/9)", "equivalent_wavevectors": 4, "frequency_cm-1": 49, "speed_km_per_s": 5.1, "lifetime_ps": 6.2, "percent_of_heat": 2.1}, {"branch": 2, "at": "q = (1/15, 1/3, 1/9)", "equivalent_wavevectors": 8, "frequency_cm-1": 37, "speed_km_per_s": 3.4, "lifetime_ps": 8.3, "percent_of_heat": 2.0}, {"branch": 2, "at": "q = (0, 0, 1/9)", "equivalent_wavevectors": 2, "frequency_cm-1": 20, "speed_km_per_s": 3.8, "lifetime_ps": 24, "percent_of_heat": 2.0}, {"branch": 1, "at": "q = (1/15, 0, 1/9)", "equivalent_wavevectors": 4, "frequency_cm-1": 25, "speed_km_per_s": 3.1, "lifetime_ps": 19, "percent_of_heat": 2.0}, {"branch": 2, "at": "q = (1/15, 0, 0)", "equivalent_wavevectors": 2, "frequency_cm-1": 21, "speed_km_per_s": 3.8, "lifetime_ps": 23, "percent_of_heat": 2.0}], "heat_capacity_weighted_anharmonic_linewidth_percent_of_frequency": 4.4, "cubic_forces_at_classical_thermal_displacements_percent_of_harmonic": 25, "four_phonon_percent_of_heat_carrying_phonons_scattering": 12, "tunnelling_percent_of_conductivity": 18}, "structure": {"cell": {"a": 4.064, "b": 15.467, "c": 6.993}, "sites": [["Ca", "4a", 0, 0.0326, 0], ["Ca", "4a", 0, 0.2041, 0.333], ["Zn", "4a", 0, 0.4054, 0.1513], ["P", "4a", 0, 0.1695, 0.7367], ["P", "4a", 0, 0.4379, 0.7944]], "relaxed_in": "r²SCAN", "starting_structure": "a calculated one, made by putting other elements into a structure from the Materials Project or the Crystallography Open Database and relaxing it with the learned potential PET-OMat"}, "ground_state": {"method": "r²SCAN", "program": "dft", "energy_above_hull_meV_per_atom": 0, "magnetic_order": "none"}, "notes_on_the_results": {"notes": ["The conductivity would be 12% higher without four-phonon scattering, and unchanged in the relaxation-time approximation.", "Our own correction for the longest sound waves, which phono3py's mesh samples poorly, gives 11% of the conductivity.", "The grains' walls are taken to scatter every phonon. The conductivity in grains includes 0.28 W/(m K) of tunnelling, which was calculated again with the walls' scattering added to the modes' widths. The values by axis within one grain include tunnelling.", "Tunnelling isn't calculated again for the mean values without four-phonon scattering and with one isotope of each element, but is held at 0.28 W/(m K).", "By the fitted force constants, the lowest optical mode at Γ is 98 cm⁻¹, moving the atoms mostly along c, with 80% of its kinetic energy on Zn and 12% on Ca; and the lowest mode of the waves that double the cell, at the zone-boundary point q = (1, 0, 0) ≡ (0, 1, 0), is 55 cm⁻¹, moving the atoms mostly along c, with 49% of its kinetic energy on Zn, 26% on Ca (21% on Ca1) and 24% on P (16% on P2). A mode can be low because its atoms are heavy, so these shares needn't show which atom is held most loosely.", "At 600 K its phonons are strongly damped. Heat then also shifts their frequencies, which is left out, and can change the value by a third or more.", "A separate calculation of its harmonic spectrum, by frozen waves, found no imaginary mode at its own wavevectors."]}, "run_times": {"this_property": ["Drawing of randomly displaced supercells: 2 s on 4 vCPUs (AMD EPYC).", "r²SCAN single point, 94 runs: from 6 s (40 atoms, 2×2×2 k-mesh) to 28 s (50 atoms, 3×3×3 k-mesh) on 16 vCPUs (AMD EPYC), summing to 16 min.", "r²SCAN single point, 52 runs: from 10 s (30 atoms, 8 k-points) to 21 s (50 atoms, 4 k-points) on 4 vCPUs (AMD EPYC), summing to 13 min.", "r²SCAN DFPT permittivity and Born charges with their ground state (10 atoms, 80 k-points, further k-points of its own for the field's response): 36 s on 16 vCPUs (AMD EPYC).", "phono3py and FourPhonon, phonon Boltzmann transport with three-phonon scattering and randomly sampled four-phonon processes, after a fit of force constants to given forces (10 atoms, 810 three-phonon q-points): 3.3 min on 16 vCPUs (Intel Xeon).", "Together these used 6.2 vCPU-hours."]}}